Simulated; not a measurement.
{"fragment": "Si2Cl6", "formula": "Si2Cl6", "covered_by": "CH2CHCH2*, 6 in the cell, or 5.4 a nm²", "face": "CoSi₂(111)", "about": "Part of a network of reactions for the thermal atomic layer deposition of CoSi2 on itself. The slab was cut from the crystal at rev-vdW-DF2's lattice (a = 5.349 Å), and is 10.7 Å thick, with its lowest 50% of atoms held and Si outermost. In rev-vdW-DF2 it had the lowest surface energy of 18 endings of 9 low-index faces that aren't polar, each in its smallest cell, at chemical potentials midway between those of the film's equilibria with its two neighbouring solids. In rev-vdW-DF2's tests of this slab with Cl, CO and an adatom, a finer k-mesh than the energies' moved an energy of adsorption by up to 0.02 eV (1.6%), a wider cell (where the site was the same) by 0.01 eV (1.2%), and more held layers by 0.09 eV (7.5%), where the percentages are of those energies' mean size.", "method": "Plane-wave PAW DFT in our DFT code. rev-vdW-DF2 made the structures and vibrations, from starts that learned potentials proposed, and r²SCAN+rVV10, optB88-vdW and RPBE are single points on those structures. optB88-vdW is close kin to rev-vdW-DF2, so their agreement shows little. RPBE has no dispersion, so it binds large fragments too weakly, to the slab and to each other. A star marks what is adsorbed. Energies are electronic, with no zero-point energy unless they say so. PET-MAD ran with D3 dispersion. The slab is Co36Si72, with its lowest 54 atoms held, in a cell of 1.12 nm² by 32.5 Å, with a dipole correction. Its k-mesh is 2×2 shifted for structures and 3×3 shifted for energies, which are extrapolated from a Gaussian smearing of 0.2 eV. Each energy had a search for lower electronic states. rev-vdW-DF2's also tested for a magnet, and the other methods have spin only where it found one. In a bond or a structure the slab's atoms are marked (s) and the layer's (l), and z is from the slab's highest atom under the layer alone. Atoms count as bonded within 1.22 times the sum of their covalent radii plus 0.1 Å, and hollows of different stacking aren't told apart. Wavenumbers are with the slab held still, so by the reduced mass the stretch of a bond to one of its atoms is too low, by up to about half where that atom is much the lighter. The layer is held still too, so the stretch of a heavy atom's bond to one of its light atoms can be several times too low. The layer's copies are spectators, and whatever the equation names is added to them. Every structure has that same count, which stay whole on the slab but are arranged anew, and its energy is taken against the layer alone, as its own search arranged it, which needn't be the lowest way. What is added can squeeze the spectators into the rest of a small cell, which can cost more than on a wide face at this coverage. Only a metal atom that is added, bare or in a complex, may bond to spectators, and not if one of its ligands is their like. Any other bond to one counts as another species, and so as another step. Whether such a layer would form, or last at a process's temperature, isn't tested here.", "the_layer_alone_in_rev-vdW-DF2": {"copies_by_their_bonds": {"C to 1 Si": 3, "C to 1 Co; C to 1 Si (×2)": 2, "C to 1 Si (×2)": 1}, "it_rebuilds_the_face": "It moves atoms of the slab by up to about 0.9 Å."}, "known_errors": ["Against 9 binding energies of H, O and small molecules on Ru, Rh and Ir, derived from measurements, the mean absolute error was 0.33 eV (29% of the mean size) in rev-vdW-DF2, 0.49 (43%) in r²SCAN+rVV10, 0.33 (29%) in optB88-vdW and 0.29 (25%) in RPBE. In rev-vdW-DF2, all of them were too strong. RPBE's error is mostly that of NH₃ and two alkanes, which it binds too weakly or not at all. In rev-vdW-DF2, 7 differences between them of over 0.2 eV (0.61 on average) were 25% off, and 100% had the right sign. So rev-vdW-DF2 missed our pass mark (0.2 eV and 25%, with differences under 50% off and 85% right in sign). Trends between faces are barely tested. No measured case had a halogen, a precursor or a large ligand, or was on Mo or a compound.", "That check is of clean faces. Among spectators only two values were checked, water's binding among O on Ru and CO's barrier to burning among O on Rh (with 0.44 of a layer, against the measured 0.5), and the mean absolute error was 0.18 eV (20% of the mean size) in rev-vdW-DF2, 0.33 (37%) in r²SCAN+rVV10, 0.18 (21%) in optB88-vdW and 0.27 (30%) in RPBE. These are too few for a pass.", "A lower arrangement may exist. A fragment that is no step's reactant has seldom had such a start.", "Of 161 random states and tops on covered faces, a search twice as long from another seed found one lower by over 0.1 eV for 29 (18%), by 1.12 eV at most, and only a higher one for 25. It found one for 1 of the 2 that had none.", "In 14 random cases with no spin in the narrower cells, VASP's r²SCAN+rVV10 gave the saddles' heights over their two ends within 0.008 eV of this program's on average (1.0% of their mean size), and 0.04 eV at worst."], "search": "The learned potential PET-MAD relaxed 112 starts, and then 64 changes to the lowest. The starts brought the free molecule down onto the layer or into a hole in it, or took its poses from the clean face, so a lower form may lie behind a barrier. Some were set aside, as two spectators came within bonding distance (9 starts); a spectator rose out of contact with the slab (2 starts); a spectator broke up (1 start). Another learned potential relaxed the lowest again. DFT relaxed 4 of the proposed structures.", "reaction": "Si2Cl6(g) → Si2Cl6*", "its_energy_eV": {"covered": {"rev-vdW-DF2": -0.59, "r²SCAN+rVV10": -0.63, "optB88-vdW": -0.84, "RPBE": 0.44, "range": "1.28 eV, 205% of their mean size (0.25 eV without RPBE)", "signs": "differ, but only by RPBE's"}, "clean": {"rev-vdW-DF2": -0.49, "r²SCAN+rVV10": -0.51, "optB88-vdW": -0.65, "RPBE": 0.37}}, "rise_from_the_clean_face_eV": {"rev-vdW-DF2": -0.1, "r²SCAN+rVV10": -0.12, "optB88-vdW": -0.19, "RPBE": 0.06, "range": "0.25 eV, 213% of their mean size (0.09 eV without RPBE)", "signs": "differ, but only by RPBE's"}, "in_rev-vdW-DF2": {"bonded": "it lies clear of the slab", "bonded_on_the_clean_face": "no bond to the slab", "bonds_to_the_slab_Å": "none, and the nearest contact is 5.11 Å", "own_bonds_Å": {"Cl1–Si2": 2.04, "Si2–Cl3": 2.05, "Si2–Cl4": 2.05, "Si2–Si5": 2.35, "Si5–Cl6": 2.05, "Si5–Cl7": 2.05, "Si5–Cl8": 2.06}, "bader_charge_e": -0.01, "bader_charges_e": {"Cl1": -0.71, "Si2": 2.17, "Cl3": -0.72, "Cl4": -0.72, "Si5": 2.12, "Cl6": -0.72, "Cl7": -0.72, "Cl8": -0.72}, "work_function_eV": {"the_layer_alone": 3.93, "with_it": 3.89}, "wavenumbers_cm-1": "14 20 23 32 33 39 44 69 75 117 119 128 165 167 198 200 227 330 432 558 563 577 583 590", "to_the_nearest_spectators_Å": ["Cl8–H(l) 2.80", "Cl8–H(l) 2.85", "Cl8–H(l) 2.99"], "structure_Å": "Cl1 0.00 0.00 6.09; Si2 2.02 -0.23 6.22; Cl3 2.95 0.93 4.81; Cl4 2.68 0.34 8.08; Si5 2.56 -2.49 5.86; Cl6 2.50 -3.52 7.63; Cl7 4.42 -2.68 5.02; Cl8 1.15 -3.30 4.59; H(l) 2.86 -3.78 2.42; H(l) 0.50 -6.03 4.08; H(l) -1.76 -2.60 4.54"}, "notes_on_the_results": {"doubts": ["Si2Cl6*, with the layer, moves an atom of the slab by about 0.87 Å, so it doesn't simply lie on the face as that was cut."]}, "run_times": ["a search for a fragment's layers with the learned potential PET-MAD (196 atoms): 9,457 s on 16 vCPUs (AMD EPYC).", "anneals by molecular dynamics, and relaxations with a learned potential, and not DFT (156 atoms): 108 s on one shared H100.", "relaxations with a learned potential, and not DFT, 2 runs (156 to 164 atoms): 2 s each on one shared H100.", "rev-vdW-DF2 relaxation of a slab in our DFT code, 8 runs (156 to 164 atoms): 183 to 723 s each on 16 vCPUs (AMD EPYC, Intel Xeon).", "rev-vdW-DF2 single point on a slab in our DFT code, with a search for lower electronic states, 4 runs (156 to 164 atoms): 53 to 809 s each on 16 vCPUs (AMD EPYC, Intel Xeon).", "a search for a fragment's poses with the learned potential PET-MAD (116 atoms): 670 s on 16 vCPUs (AMD EPYC).", "a search for a fragment's poses among spectators with the learned potential PET-MAD (164 atoms): 3,134 s on 16 vCPUs (Intel Xeon).", "r²SCAN+rVV10 single point on a slab in our DFT code, with a search for lower electronic states, 2 runs (156 to 164 atoms): 275 to 336 s each on 16 vCPUs (AMD EPYC, Intel Xeon).", "optB88-vdW single point on a slab in our DFT code, with a search for lower electronic states, 2 runs (156 to 164 atoms): 95 to 103 s each on 16 vCPUs (AMD EPYC, Intel Xeon).", "RPBE single point on a slab in our DFT code, with a search for lower electronic states, 2 runs (156 to 164 atoms): 78 to 125 s each on 16 vCPUs (Intel Xeon).", "rev-vdW-DF2 force constants of an adsorbate by finite differences in our DFT code, 2 runs (164 atoms): 871 to 877 s each on 16 vCPUs (Intel Xeon)."]}